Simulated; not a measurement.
{"material": "amorphous Al₀.₆Hf₀.₄O₁.₄₆N₀.₁₆ on 4H-SiC", "family": "amorphous insulators on GaN and silicon carbide", "design": {"channel": "4H-SiC", "host": "Al", "guest": "Hf", "share": 0.4, "nitrogen": 0.1}, "what": "one periodic stack of amorphous Al₀.₆Hf₀.₄O₁.₄₆N₀.₁₆ and 4H-SiC(0001), with two interfaces", "formula": "Al24Hf16C120H24N8O68Si120", "method": "Quenched from the melt with the learned potential PET-MAD, and partly relaxed in r²SCAN with the channel's inner planes held. The barriers use this stack's line-up, HSE06 edges for the channel, and dielectric-dependent PBE0 edges for the vibrating glass. The channel is two mirrored halves, whose backs are capped with hydrogen and face each other across a gap.", "check_against_measurements": {"summary": "Barriers for holes were compared with 18 photoemission values from three groups, mostly of simple oxides on GaN. A change of insulator within one group's values was 0.63 eV off, against 1.03 eV for predicting no change, but among the metal oxides alone it was hardly better than predicting no change. Barriers for electrons failed the same check (1.6 eV off, no better than no change), and oxynitrides, the interface's own dipole and the other properties are unchecked.", "properties": {"barrier for holes": {"bar": "missed, with an error in a change of 0.63 eV, where 0.5 was allowed and predicting no change gives 1.03", "least_change_taken_as_resolved": "0.65 eV"}}, "failed": {"barrier for electrons": "an error in a change of 1.63 eV, against a bar of 0.50 and 1.60 for predicting no change"}}, "known_limit": "Against 12 measured cases on GaN and SiC, ten of this method's conduction edges were within about 0.8 eV, as often high as low. MgO's was about 3 eV too low, and that of an oxide of Al and Ti 1.5 eV too high. So a change in the barrier for electrons between insulators was no better than predicting none.", "caveats": ["By our own rule, a cell is partly crystallised if its cations' strongest Bragg peak is over half a perfect crystal's. Glassy ones have 0.15 to 0.4 of it, and some lie between.", "The hybrid's gaps of these glasses can miss those of real films by about 2 eV either way. Silica's is 9.9 eV against a measured 8.9 (Afanas'ev and Stesmans, 2000), and MgO's barriers on GaN are 2.3 eV for holes and 0.1 for electrons, against a measured 1.2 and 2.8 (Supardan and colleagues, 2019)."], "against_photoemission": "This very pair wasn't compared. In the check's Al₂Hf₂O₇ on 4H-SiC, the insulator's conduction edge over the channel's valence edge is 0.24 eV below one group's measured value, and the barrier for holes is 1.01 eV above one group's measured value. Nitrogen moves the valence edge, and this design may miss by another amount.", "quench_ps": 13.8, "partly_crystallised": false, "strongest_bragg_peak_of_the_cations": 0.262, "barriers_ev": {"electrons": 0.759, "holes": 2.219}, "r2scan_gap_at_one_k_point_ev": 2.505, "largest_force_left_ev_angstrom": 0.074, "structure_from_learned_potential": {"lattice_angstrom": [[9.228, 5.328, 0.0], [-9.228, 5.328, 0.0], [0.0, 0.0, 44.191]], "sites_fractional": [["Si", 0.0035, 0.5071, 0.6205], ["Si", 0.1701, 0.8383, 0.62], ["Si", 0.001, 0.0067, 0.6211], ["Si", 0.1709, 0.3389, 0.6208], ["Si", 0.3405, 0.671, 0.6207], ["Si", 0.3383, 0.1725, 0.621], ["Si", 0.502, 0.5027, 0.6186], ["Si", 0.6702, 0.8362, 0.6202], ["Si", 0.5047, 0.0038, 0.6219], ["Si", 0.6674, 0.3357, 0.62], ["Si", 0.8332, 0.6708, 0.619], ["Si", 0.8335, 0.1678, 0.6202], ["C", 0.1727, 0.672, 0.6065], ["C", 0.3367, 0.004, 0.6069], ["C", 0.1699, 0.1704, 0.6068], ["C", 0.3363, 0.5042, 0.6054], ["C", 0.5043, 0.8376, 0.6065], ["C", 0.5025, 0.3368, 0.6054], ["C", 0.668, 0.6701, 0.6056], ["C", 0.834, 0.0023, 0.6056], ["C", 0.6685, 0.17, 0.6061], ["C", 0.8344, 0.5033, 0.6061], ["C", 0.0024, 0.8378, 0.6065], ["C", 0.0012, 0.3368, 0.6073], ["Si", 0.168, 0.6676, 0.5634], ["Si", 0.3338, 0.0006, 0.5637], ["Si", 0.1672, 0.1672, 0.5637], ["Si", 0.3336, 0.5006, 0.563], ["Si", 0.5007, 0.8342, 0.5635], ["Si", 0.5001, 0.3335, 0.5629], ["Si", 0.6668, 0.6674, 0.5628], ["Si", 0.8332, 0.0003, 0.5631], ["Si", 0.6668, 0.167, 0.5634], ["Si", 0.8333, 0.5002, 0.5632], ["Si", 0.0006, 0.8343, 0.5633], ["Si", 0.0001, 0.3339, 0.5638], ["C", 0.1667, 0.5, 0.549], ["C", 0.3333, 0.8333, 0.549], ["C", 0.1667, 1.0, 0.549], ["C", 0.3333, 0.3333, 0.549], ["C", 0.5, 0.6667, 0.549], ["C", 0.5, 0.1667, 0.549], ["C", 0.6667, 0.5, 0.549], ["C", 0.8333, 0.8333, 0.549], ["C", 0.6667, 1.0, 0.549], ["C", 0.8333, 0.3333, 0.549], ["C", 0.0, 0.6667, 0.549], ["C", 0.0, 0.1667, 0.549], ["Si", 0.1667, 0.5, 0.5062], ["Si", 0.3333, 0.8333, 0.5062], ["Si", 0.1667, 1.0, 0.5062], ["Si", 0.3333, 0.3333, 0.5062], ["Si", 0.5, 0.6667, 0.5062], ["Si", 0.5, 0.1667, 0.5062], ["Si", 0.6667, 0.5, 0.5062], ["Si", 0.8333, 0.8333, 0.5062], ["Si", 0.6667, 1.0, 0.5062], ["Si", 0.8333, 0.3333, 0.5062], ["Si", 0.0, 0.6667, 0.5062], ["Si", 0.0, 0.1667, 0.5062], ["C", 0.1667, 0.6667, 0.4919], ["C", 0.3333, 0.0, 0.4919], ["C", 0.1667, 0.1667, 0.4919], ["C", 0.3333, 0.5, 0.4919], ["C", 0.5, 0.8333, 0.4919], ["C", 0.5, 0.3333, 0.4919], ["C", 0.6667, 0.6667, 0.4919], ["C", 0.8333, 0.0, 0.4919], ["C", 0.6667, 0.1667, 0.4919], ["C", 0.8333, 0.5, 0.4919], ["C", 0.0, 0.8333, 0.4919], ["C", 0.0, 0.3333, 0.4919], ["Si", 0.1667, 0.6667, 0.4492], ["Si", 0.3333, 0.0, 0.4492], ["Si", 0.1667, 0.1667, 0.4492], ["Si", 0.3333, 0.5, 0.4492], ["Si", 0.5, 0.8333, 0.4492], ["Si", 0.5, 0.3333, 0.4492], ["Si", 0.6667, 0.6667, 0.4492], ["Si", 0.8333, 0.0, 0.4492], ["Si", 0.6667, 0.1667, 0.4492], ["Si", 0.8333, 0.5, 0.4492], ["Si", 0.0, 0.8333, 0.4492], ["Si", 0.0, 0.3333, 0.4492], ["C", 1.0, 0.5, 0.4351], ["C", 0.1667, 0.8333, 0.4351], ["C", 0.0, 0.0, 0.4351], ["C", 0.1667, 0.3333, 0.4351], ["C", 0.3333, 0.6667, 0.4351], ["C", 0.3333, 0.1667, 0.4351], ["C", 0.5, 0.5, 0.4351], ["C", 0.6667, 0.8333, 0.4351], ["C", 0.5, 1.0, 0.4351], ["C", 0.6667, 0.3333, 0.4351], ["C", 0.8333, 0.6667, 0.4351], ["C", 0.8333, 0.1667, 0.4351], ["Si", 1.0, 0.5, 0.3922], ["Si", 0.1667, 0.8333, 0.3922], ["Si", 0.0, 0.0, 0.3922], ["Si", 0.1667, 0.3333, 0.3922], ["Si", 0.3333, 0.6667, 0.3922], ["Si", 0.3333, 0.1667, 0.3922], ["Si", 0.5, 0.5, 0.3922], ["Si", 0.6667, 0.8333, 0.3922], ["Si", 0.5, 1.0, 0.3922], ["Si", 0.6667, 0.3333, 0.3922], ["Si", 0.8333, 0.6667, 0.3922], ["Si", 0.8333, 0.1667, 0.3922], ["C", 0.1667, 0.6667, 0.378], ["C", 0.3333, 0.0, 0.378], ["C", 0.1667, 0.1667, 0.378], ["C", 0.3333, 0.5, 0.378], ["C", 0.5, 0.8333, 0.378], ["C", 0.5, 0.3333, 0.378], ["C", 0.6667, 0.6667, 0.378], ["C", 0.8333, 0.0, 0.378], ["C", 0.6667, 0.1667, 0.378], ["C", 0.8333, 0.5, 0.378], ["C", 0.0, 0.8333, 0.378], ["C", 0.0, 0.3333, 0.378], ["H", 0.1667, 0.6667, 0.3537], ["H", 0.3333, 0.0, 0.3537], ["H", 0.1667, 0.1667, 0.3537], ["H", 0.3333, 0.5, 0.3537], ["H", 0.5, 0.8333, 0.3537], ["H", 0.5, 0.3333, 0.3537], ["H", 0.6667, 0.6667, 0.3537], ["H", 0.8333, 0.0, 0.3537], ["H", 0.6667, 0.1667, 0.3537], ["H", 0.8333, 0.5, 0.3537], ["H", 0.0, 0.8333, 0.3537], ["H", 0.0, 0.3333, 0.3537], ["Si", 0.0018, 0.5011, 0.9991], ["Si", 0.1652, 0.8372, 0.9983], ["Si", 0.9983, 0.9973, 0.0014], ["Si", 0.1651, 0.3268, 0.9997], ["Si", 0.3339, 0.6725, 0.9991], ["Si", 0.3372, 0.167, 0.001], ["Si", 0.503, 0.5004, 0.999], ["Si", 0.6637, 0.8378, 0.9978], ["Si", 0.4958, 0.0004, 0.0007], ["Si", 0.6699, 0.336, 0.9993], ["Si", 0.8347, 0.6669, 0.9986], ["Si", 0.8332, 0.1662, 0.9996], ["C", 0.1658, 0.6692, 0.0129], ["C", 0.3311, 0.9991, 0.0152], ["C", 0.1676, 0.1651, 0.0146], ["C", 0.3332, 0.4995, 0.0121], ["C", 0.4996, 0.8354, 0.0145], ["C", 0.5041, 0.3365, 0.0137], ["C", 0.6669, 0.6694, 0.012], ["C", 0.8316, 0.9998, 0.0138], ["C", 0.6661, 0.1678, 0.0135], ["C", 0.8345, 0.5006, 0.0139], ["C", 0.9985, 0.8315, 0.0142], ["C", 0.0018, 0.3332, 0.0137], ["Si", 0.1665, 0.6674, 0.0563], ["Si", 0.3325, 0.9992, 0.0572], ["Si", 0.1668, 0.1664, 0.0572], ["Si", 0.3333, 0.4999, 0.0562], ["Si", 0.5, 0.8337, 0.0569], ["Si", 0.5013, 0.3343, 0.0569], ["Si", 0.6667, 0.6674, 0.056], ["Si", 0.8324, 0.9997, 0.0567], ["Si", 0.6666, 0.1671, 0.0567], ["Si", 0.8336, 0.5002, 0.0567], ["Si", 0.9998, 0.8325, 0.0568], ["Si", 0.0005, 0.3334, 0.0567], ["C", 0.1667, 0.5, 0.0711], ["C", 0.3333, 0.8333, 0.0711], ["C", 0.1667, 1.0, 0.0711], ["C", 0.3333, 0.3333, 0.0711], ["C", 0.5, 0.6667, 0.0711], ["C", 0.5, 0.1667, 0.0711], ["C", 0.6667, 0.5, 0.0711], ["C", 0.8333, 0.8333, 0.0711], ["C", 0.6667, 1.0, 0.0711], ["C", 0.8333, 0.3333, 0.0711], ["C", 0.0, 0.6667, 0.0711], ["C", 0.0, 0.1667, 0.0711], ["Si", 0.1667, 0.5, 0.114], ["Si", 0.3333, 0.8333, 0.114], ["Si", 0.1667, 1.0, 0.114], ["Si", 0.3333, 0.3333, 0.114], ["Si", 0.5, 0.6667, 0.114], ["Si", 0.5, 0.1667, 0.114], ["Si", 0.6667, 0.5, 0.114], ["Si", 0.8333, 0.8333, 0.114], ["Si", 0.6667, 1.0, 0.114], ["Si", 0.8333, 0.3333, 0.114], ["Si", 0.0, 0.6667, 0.114], ["Si", 0.0, 0.1667, 0.114], ["C", 0.1667, 0.6667, 0.1282], ["C", 0.3333, 0.0, 0.1282], ["C", 0.1667, 0.1667, 0.1282], ["C", 0.3333, 0.5, 0.1282], ["C", 0.5, 0.8333, 0.1282], ["C", 0.5, 0.3333, 0.1282], ["C", 0.6667, 0.6667, 0.1282], ["C", 0.8333, 0.0, 0.1282], ["C", 0.6667, 0.1667, 0.1282], ["C", 0.8333, 0.5, 0.1282], ["C", 0.0, 0.8333, 0.1282], ["C", 0.0, 0.3333, 0.1282], ["Si", 0.1667, 0.6667, 0.1709], ["Si", 0.3333, 0.0, 0.1709], ["Si", 0.1667, 0.1667, 0.1709], ["Si", 0.3333, 0.5, 0.1709], ["Si", 0.5, 0.8333, 0.1709], ["Si", 0.5, 0.3333, 0.1709], ["Si", 0.6667, 0.6667, 0.1709], ["Si", 0.8333, 0.0, 0.1709], ["Si", 0.6667, 0.1667, 0.1709], ["Si", 0.8333, 0.5, 0.1709], ["Si", 0.0, 0.8333, 0.1709], ["Si", 0.0, 0.3333, 0.1709], ["C", 1.0, 0.5, 0.1851], ["C", 0.1667, 0.8333, 0.1851], ["C", 0.0, 0.0, 0.1851], ["C", 0.1667, 0.3333, 0.1851], ["C", 0.3333, 0.6667, 0.1851], ["C", 0.3333, 0.1667, 0.1851], ["C", 0.5, 0.5, 0.1851], ["C", 0.6667, 0.8333, 0.1851], ["C", 0.5, 1.0, 0.1851], ["C", 0.6667, 0.3333, 0.1851], ["C", 0.8333, 0.6667, 0.1851], ["C", 0.8333, 0.1667, 0.1851], ["Si", 1.0, 0.5, 0.2279], ["Si", 0.1667, 0.8333, 0.2279], ["Si", 0.0, 0.0, 0.2279], ["Si", 0.1667, 0.3333, 0.2279], ["Si", 0.3333, 0.6667, 0.2279], ["Si", 0.3333, 0.1667, 0.2279], ["Si", 0.5, 0.5, 0.2279], ["Si", 0.6667, 0.8333, 0.2279], ["Si", 0.5, 1.0, 0.2279], ["Si", 0.6667, 0.3333, 0.2279], ["Si", 0.8333, 0.6667, 0.2279], ["Si", 0.8333, 0.1667, 0.2279], ["C", 0.1667, 0.6667, 0.2422], ["C", 0.3333, 0.0, 0.2422], ["C", 0.1667, 0.1667, 0.2422], ["C", 0.3333, 0.5, 0.2422], ["C", 0.5, 0.8333, 0.2422], ["C", 0.5, 0.3333, 0.2422], ["C", 0.6667, 0.6667, 0.2422], ["C", 0.8333, 0.0, 0.2422], ["C", 0.6667, 0.1667, 0.2422], ["C", 0.8333, 0.5, 0.2422], ["C", 0.0, 0.8333, 0.2422], ["C", 0.0, 0.3333, 0.2422], ["H", 0.1667, 0.6667, 0.2664], ["H", 0.3333, 0.0, 0.2664], ["H", 0.1667, 0.1667, 0.2664], ["H", 0.3333, 0.5, 0.2664], ["H", 0.5, 0.8333, 0.2664], ["H", 0.5, 0.3333, 0.2664], ["H", 0.6667, 0.6667, 0.2664], ["H", 0.8333, 0.0, 0.2664], ["H", 0.6667, 0.1667, 0.2664], ["H", 0.8333, 0.5, 0.2664], ["H", 0.0, 0.8333, 0.2664], ["H", 0.0, 0.3333, 0.2664], ["O", 0.1099, 0.454, 0.8575], ["O", 0.6575, 0.5149, 0.7029], ["O", 0.6852, 0.9918, 0.7036], ["Hf", 0.8205, 0.328, 0.7772], ["Al", 0.4852, 0.0615, 0.8866], ["Hf", 0.0801, 0.1197, 0.9307], ["N", 0.5674, 0.6082, 0.7794], ["O", 0.4989, 0.989, 0.8505], ["Al", 0.4809, 0.8511, 0.8276], ["O", 0.0073, 0.5364, 0.6567], ["O", 0.2368, 0.0814, 0.8018], ["O", 0.1523, 0.8226, 0.7529], ["Al", 0.5017, 0.8356, 0.6851], ["Al", 0.4125, 0.571, 0.8069], ["N", 0.969, 0.1871, 0.7139], ["O", 0.6494, 0.8525, 0.9612], ["O", 0.3752, 0.8558, 0.7086], ["Hf", 0.001, 0.8589, 0.7359], ["O", 0.215, 0.481, 0.7129], ["O", 0.3519, 0.166, 0.9647], ["O", 0.9328, 0.2573, 0.8011], ["O", 0.0471, 0.6317, 0.9012], ["O", 0.5043, 0.5033, 0.6564], ["N", 0.1332, 0.1714, 0.8685], ["Al", 0.3322, 0.4995, 0.678], ["O", 0.8207, 0.1518, 0.6576], ["O", 0.6268, 0.0295, 0.9031], ["Al", 0.6905, 0.6894, 0.6857], ["Al", 0.7994, 0.0702, 0.737], ["Al", 0.5071, 0.3476, 0.6815], ["O", 0.6547, 0.328, 0.6574], ["O", 0.9871, 0.017, 0.6573], ["O", 0.3681, 0.3724, 0.7022], ["Hf", 0.5005, 0.8575, 0.9333], ["N", 0.341, 0.6802, 0.9605], ["O", 0.8345, 0.1792, 0.9627], ["Al", 0.9937, 0.6783, 0.6724], ["Hf", 0.194, 0.7054, 0.779], ["Al", 0.7191, 0.8059, 0.7866], ["N", 0.2845, 0.3848, 0.8189], ["O", 0.6878, 0.3452, 0.9605], ["O", 0.8344, 0.6777, 0.6569], ["Al", 0.0465, 0.9973, 0.7928], ["Hf", 0.936, 0.7063, 0.9212], ["Al", 0.3175, 0.0095, 0.9423], ["N", 0.7398, 0.5655, 0.899], ["O", 0.3739, 0.6691, 0.8351], ["O", 0.9593, 0.0475, 0.8194], ["O", 0.4038, 0.3892, 0.8988], ["O", 0.0652, 0.0608, 0.7555], ["N", 0.8995, 0.8064, 0.7829], ["O", 0.3749, 0.8853, 0.7996], ["O", 0.362, 0.926, 0.9118], ["Hf", 0.3387, 0.9962, 0.6886], ["Hf", 0.9418, 0.9862, 0.8679], ["O", 0.6604, 0.1577, 0.8053], ["O", 0.8782, 0.3269, 0.9072], ["Al", 0.9142, 0.7018, 0.8153], ["O", 0.6766, 0.8304, 0.6586], ["O", 0.9857, 0.8963, 0.9041], ["O", 0.5432, 0.5759, 0.8497], ["O", 0.2978, 0.3268, 0.7571], ["Hf", 0.446, 0.0959, 0.8168], ["Hf", 0.0802, 0.282, 0.8353], ["O", 0.1891, 0.3601, 0.6569], ["Al", 0.3102, 0.2042, 0.8825], ["Hf", 0.1696, 0.2031, 0.7206], ["Hf", 0.4041, 0.5378, 0.7407], ["Al", 0.0192, 0.3899, 0.7193], ["O", 0.1683, 0.0191, 0.7079], ["O", 0.3261, 0.6125, 0.7732], ["O", 0.8382, 0.1224, 0.8549], ["O", 0.9528, 0.6725, 0.7109], ["Hf", 0.3312, 0.5113, 0.9411], ["Hf", 0.3568, 0.5306, 0.8713], ["O", 0.4487, 0.6731, 0.9055], ["O", 0.9895, 0.4878, 0.9621], ["O", 0.509, 0.1955, 0.7043], ["O", 0.1884, 0.4452, 0.908], ["Al", 0.7987, 0.5046, 0.7216], ["O", 0.3591, 0.1829, 0.6579], ["O", 0.4757, 0.9959, 0.9635], ["O", 0.1708, 0.3125, 0.9611], ["O", 0.7388, 0.1953, 0.7434], ["O", 0.1671, 0.8569, 0.9612], ["O", 0.3631, 0.6697, 0.6583], ["O", 0.0132, 0.4692, 0.7554], ["O", 0.0526, 0.6637, 0.8102], ["Al", 0.8439, 0.3324, 0.9469], ["O", 0.2457, 0.0974, 0.9156], ["O", 0.8385, 0.6622, 0.9618], ["O", 0.543, 0.2303, 0.9055], ["O", 0.8556, 0.3899, 0.704], ["O", 0.4996, 0.4886, 0.9605], ["Al", 0.7846, 0.075, 0.8134], ["O", 0.9977, 0.9968, 0.9647], ["Hf", 0.6869, 0.1881, 0.6893], ["Al", 0.7142, 0.6021, 0.8596], ["Al", 0.8513, 0.0121, 0.6812], ["O", 0.6542, 0.8769, 0.8181], ["O", 0.8338, 0.8507, 0.7066], ["Al", 0.8023, 0.1469, 0.8931], ["O", 0.7479, 0.4678, 0.7609], ["O", 0.7651, 0.9744, 0.7698], ["O", 0.4988, 0.3003, 0.7962], ["O", 0.9016, 0.073, 0.9076], ["O", 0.159, 0.8357, 0.6585], ["O", 0.3975, 0.144, 0.8575], ["O", 0.8736, 0.7762, 0.8483], ["Al", 0.6364, 0.4835, 0.7897], ["Al", 0.0509, 0.477, 0.8939], ["N", 0.5077, 0.999, 0.6606], ["Hf", 0.5854, 0.4081, 0.9248], ["Al", 0.3194, 0.2709, 0.7938], ["O", 0.5133, 0.6721, 0.7037], ["O", 0.7501, 0.5331, 0.8222]]}, "structure_after_r2scan": {"lattice_angstrom": [[9.228, 5.328, 0.0], [-9.228, 5.328, 0.0], [0.0, 0.0, 44.191]], "sites_fractional": [["Si", 0.0012, 0.5034, 0.6205], ["Si", 0.1668, 0.8345, 0.62], ["Si", 0.9985, 0.0032, 0.6212], ["Si", 0.1689, 0.3355, 0.6207], ["Si", 0.3376, 0.6672, 0.6205], ["Si", 0.3357, 0.169, 0.6209], ["Si", 0.5006, 0.4998, 0.6187], ["Si", 0.6676, 0.833, 0.6198], ["Si", 0.5018, 0.9999, 0.6218], ["Si", 0.6656, 0.3324, 0.6201], ["Si", 0.8308, 0.6672, 0.6188], ["Si", 0.8315, 0.1645, 0.6203], ["C", 0.1704, 0.6688, 0.6065], ["C", 0.334, 0.0006, 0.607], ["C", 0.1675, 0.1673, 0.6069], ["C", 0.3347, 0.5011, 0.6054], ["C", 0.5018, 0.8341, 0.6064], ["C", 0.5007, 0.334, 0.6056], ["C", 0.6661, 0.6672, 0.6055], ["C", 0.8322, 0.9996, 0.6056], ["C", 0.6668, 0.1671, 0.6063], ["C", 0.8324, 0.5002, 0.6061], ["C", 0.9999, 0.8349, 0.6065], ["C", 0.9995, 0.3339, 0.6074], ["Si", 0.1678, 0.6671, 0.5634], ["Si", 0.3333, 0.9999, 0.5637], ["Si", 0.1668, 0.1666, 0.5638], ["Si", 0.3335, 0.5002, 0.563], ["Si", 0.5003, 0.8336, 0.5634], ["Si", 0.4999, 0.3332, 0.563], ["Si", 0.6665, 0.6668, 0.5628], ["Si", 0.8329, 0.9999, 0.5632], ["Si", 0.6665, 0.1665, 0.5635], ["Si", 0.8329, 0.4996, 0.5632], ["Si", 0.0002, 0.8339, 0.5634], ["Si", 0.9996, 0.3333, 0.5638], ["C", 0.1667, 0.5, 0.549], ["C", 0.3333, 0.8333, 0.549], ["C", 0.1667, 1.0, 0.549], ["C", 0.3333, 0.3333, 0.549], ["C", 0.5, 0.6667, 0.549], ["C", 0.5, 0.1667, 0.549], ["C", 0.6667, 0.5, 0.549], ["C", 0.8333, 0.8333, 0.549], ["C", 0.6667, 1.0, 0.549], ["C", 0.8333, 0.3333, 0.549], ["C", 0.0, 0.6667, 0.549], ["C", 0.0, 0.1667, 0.549], ["Si", 0.1667, 0.5, 0.5062], ["Si", 0.3333, 0.8333, 0.5062], ["Si", 0.1667, 1.0, 0.5062], ["Si", 0.3333, 0.3333, 0.5062], ["Si", 0.5, 0.6667, 0.5062], ["Si", 0.5, 0.1667, 0.5062], ["Si", 0.6667, 0.5, 0.5062], ["Si", 0.8333, 0.8333, 0.5062], ["Si", 0.6667, 1.0, 0.5062], ["Si", 0.8333, 0.3333, 0.5062], ["Si", 0.0, 0.6667, 0.5062], ["Si", 0.0, 0.1667, 0.5062], ["C", 0.1667, 0.6667, 0.4919], ["C", 0.3333, 0.0, 0.4919], ["C", 0.1667, 0.1667, 0.4919], ["C", 0.3333, 0.5, 0.4919], ["C", 0.5, 0.8333, 0.4919], ["C", 0.5, 0.3333, 0.4919], ["C", 0.6667, 0.6667, 0.4919], ["C", 0.8333, 0.0, 0.4919], ["C", 0.6667, 0.1667, 0.4919], ["C", 0.8333, 0.5, 0.4919], ["C", 0.0, 0.8333, 0.4919], ["C", 0.0, 0.3333, 0.4919], ["Si", 0.1667, 0.6667, 0.4492], ["Si", 0.3333, 0.0, 0.4492], ["Si", 0.1667, 0.1667, 0.4492], ["Si", 0.3333, 0.5, 0.4492], ["Si", 0.5, 0.8333, 0.4492], ["Si", 0.5, 0.3333, 0.4492], ["Si", 0.6667, 0.6667, 0.4492], ["Si", 0.8333, 0.0, 0.4492], ["Si", 0.6667, 0.1667, 0.4492], ["Si", 0.8333, 0.5, 0.4492], ["Si", 0.0, 0.8333, 0.4492], ["Si", 0.0, 0.3333, 0.4492], ["C", 1.0, 0.5, 0.4351], ["C", 0.1667, 0.8333, 0.4351], ["C", 0.0, 0.0, 0.4351], ["C", 0.1667, 0.3333, 0.4351], ["C", 0.3333, 0.6667, 0.4351], ["C", 0.3333, 0.1667, 0.4351], ["C", 0.5, 0.5, 0.4351], ["C", 0.6667, 0.8333, 0.4351], ["C", 0.5, 1.0, 0.4351], ["C", 0.6667, 0.3333, 0.4351], ["C", 0.8333, 0.6667, 0.4351], ["C", 0.8333, 0.1667, 0.4351], ["Si", 1.0, 0.5, 0.3922], ["Si", 0.1667, 0.8333, 0.3922], ["Si", 0.0, 0.0, 0.3922], ["Si", 0.1667, 0.3333, 0.3922], ["Si", 0.3333, 0.6667, 0.3922], ["Si", 0.3333, 0.1667, 0.3922], ["Si", 0.5, 0.5, 0.3922], ["Si", 0.6667, 0.8333, 0.3922], ["Si", 0.5, 1.0, 0.3922], ["Si", 0.6667, 0.3333, 0.3922], ["Si", 0.8333, 0.6667, 0.3922], ["Si", 0.8333, 0.1667, 0.3922], ["C", 0.1667, 0.6667, 0.378], ["C", 0.3333, 0.0, 0.378], ["C", 0.1667, 0.1667, 0.378], ["C", 0.3333, 0.5, 0.378], ["C", 0.5, 0.8333, 0.378], ["C", 0.5, 0.3333, 0.378], ["C", 0.6667, 0.6667, 0.378], ["C", 0.8333, 0.0, 0.378], ["C", 0.6667, 0.1667, 0.378], ["C", 0.8333, 0.5, 0.378], ["C", 0.0, 0.8333, 0.378], ["C", 0.0, 0.3333, 0.378], ["H", 0.1667, 0.6667, 0.3537], ["H", 0.3333, 0.0, 0.3537], ["H", 0.1667, 0.1667, 0.3537], ["H", 0.3333, 0.5, 0.3537], ["H", 0.5, 0.8333, 0.3537], ["H", 0.5, 0.3333, 0.3537], ["H", 0.6667, 0.6667, 0.3537], ["H", 0.8333, 0.0, 0.3537], ["H", 0.6667, 0.1667, 0.3537], ["H", 0.8333, 0.5, 0.3537], ["H", 0.0, 0.8333, 0.3537], ["H", 0.0, 0.3333, 0.3537], ["Si", 0.9986, 0.4981, 0.9993], ["Si", 0.1632, 0.8347, 0.9989], ["Si", 0.9993, 0.9989, 0.0005], ["Si", 0.166, 0.3264, 0.0019], ["Si", 0.3311, 0.6671, 0.9994], ["Si", 0.3379, 0.1658, 0.001], ["Si", 0.5012, 0.4983, 0.9994], ["Si", 0.6615, 0.8353, 0.9976], ["Si", 0.4936, 0.9965, 0.0007], ["Si", 0.6683, 0.3328, 0.9998], ["Si", 0.8333, 0.6657, 0.9987], ["Si", 0.8337, 0.1641, 0.9999], ["C", 0.1638, 0.6665, 0.013], ["C", 0.3302, 0.9973, 0.0153], ["C", 0.1683, 0.1631, 0.0151], ["C", 0.3335, 0.4983, 0.0135], ["C", 0.4975, 0.8324, 0.0145], ["C", 0.5035, 0.3351, 0.014], ["C", 0.6657, 0.6679, 0.012], ["C", 0.8309, 0.9976, 0.0135], ["C", 0.6651, 0.1647, 0.0133], ["C", 0.8327, 0.4989, 0.014], ["C", 0.9972, 0.8316, 0.0139], ["C", 0.0006, 0.3319, 0.0142], ["Si", 0.166, 0.6669, 0.0563], ["Si", 0.3321, 0.9989, 0.0572], ["Si", 0.1669, 0.1655, 0.0573], ["Si", 0.3337, 0.5, 0.0567], ["Si", 0.4995, 0.8331, 0.0568], ["Si", 0.5012, 0.3341, 0.057], ["Si", 0.6665, 0.6672, 0.056], ["Si", 0.8323, 0.9991, 0.0565], ["Si", 0.6663, 0.1663, 0.0566], ["Si", 0.8332, 0.4999, 0.0567], ["Si", 0.9995, 0.8328, 0.0566], ["Si", 0.0, 0.3332, 0.0569], ["C", 0.1667, 0.5, 0.0711], ["C", 0.3333, 0.8333, 0.0711], ["C", 0.1667, 1.0, 0.0711], ["C", 0.3333, 0.3333, 0.0711], ["C", 0.5, 0.6667, 0.0711], ["C", 0.5, 0.1667, 0.0711], ["C", 0.6667, 0.5, 0.0711], ["C", 0.8333, 0.8333, 0.0711], ["C", 0.6667, 1.0, 0.0711], ["C", 0.8333, 0.3333, 0.0711], ["C", 0.0, 0.6667, 0.0711], ["C", 0.0, 0.1667, 0.0711], ["Si", 0.1667, 0.5, 0.114], ["Si", 0.3333, 0.8333, 0.114], ["Si", 0.1667, 1.0, 0.114], ["Si", 0.3333, 0.3333, 0.114], ["Si", 0.5, 0.6667, 0.114], ["Si", 0.5, 0.1667, 0.114], ["Si", 0.6667, 0.5, 0.114], ["Si", 0.8333, 0.8333, 0.114], ["Si", 0.6667, 1.0, 0.114], ["Si", 0.8333, 0.3333, 0.114], ["Si", 0.0, 0.6667, 0.114], ["Si", 0.0, 0.1667, 0.114], ["C", 0.1667, 0.6667, 0.1282], ["C", 0.3333, 0.0, 0.1282], ["C", 0.1667, 0.1667, 0.1282], ["C", 0.3333, 0.5, 0.1282], ["C", 0.5, 0.8333, 0.1282], ["C", 0.5, 0.3333, 0.1282], ["C", 0.6667, 0.6667, 0.1282], ["C", 0.8333, 0.0, 0.1282], ["C", 0.6667, 0.1667, 0.1282], ["C", 0.8333, 0.5, 0.1282], ["C", 0.0, 0.8333, 0.1282], ["C", 0.0, 0.3333, 0.1282], ["Si", 0.1667, 0.6667, 0.1709], ["Si", 0.3333, 0.0, 0.1709], ["Si", 0.1667, 0.1667, 0.1709], ["Si", 0.3333, 0.5, 0.1709], ["Si", 0.5, 0.8333, 0.1709], ["Si", 0.5, 0.3333, 0.1709], ["Si", 0.6667, 0.6667, 0.1709], ["Si", 0.8333, 0.0, 0.1709], ["Si", 0.6667, 0.1667, 0.1709], ["Si", 0.8333, 0.5, 0.1709], ["Si", 0.0, 0.8333, 0.1709], ["Si", 0.0, 0.3333, 0.1709], ["C", 1.0, 0.5, 0.1851], ["C", 0.1667, 0.8333, 0.1851], ["C", 0.0, 0.0, 0.1851], ["C", 0.1667, 0.3333, 0.1851], ["C", 0.3333, 0.6667, 0.1851], ["C", 0.3333, 0.1667, 0.1851], ["C", 0.5, 0.5, 0.1851], ["C", 0.6667, 0.8333, 0.1851], ["C", 0.5, 1.0, 0.1851], ["C", 0.6667, 0.3333, 0.1851], ["C", 0.8333, 0.6667, 0.1851], ["C", 0.8333, 0.1667, 0.1851], ["Si", 1.0, 0.5, 0.2279], ["Si", 0.1667, 0.8333, 0.2279], ["Si", 0.0, 0.0, 0.2279], ["Si", 0.1667, 0.3333, 0.2279], ["Si", 0.3333, 0.6667, 0.2279], ["Si", 0.3333, 0.1667, 0.2279], ["Si", 0.5, 0.5, 0.2279], ["Si", 0.6667, 0.8333, 0.2279], ["Si", 0.5, 1.0, 0.2279], ["Si", 0.6667, 0.3333, 0.2279], ["Si", 0.8333, 0.6667, 0.2279], ["Si", 0.8333, 0.1667, 0.2279], ["C", 0.1667, 0.6667, 0.2422], ["C", 0.3333, 0.0, 0.2422], ["C", 0.1667, 0.1667, 0.2422], ["C", 0.3333, 0.5, 0.2422], ["C", 0.5, 0.8333, 0.2422], ["C", 0.5, 0.3333, 0.2422], ["C", 0.6667, 0.6667, 0.2422], ["C", 0.8333, 0.0, 0.2422], ["C", 0.6667, 0.1667, 0.2422], ["C", 0.8333, 0.5, 0.2422], ["C", 0.0, 0.8333, 0.2422], ["C", 0.0, 0.3333, 0.2422], ["H", 0.1667, 0.6667, 0.2664], ["H", 0.3333, 0.0, 0.2664], ["H", 0.1667, 0.1667, 0.2664], ["H", 0.3333, 0.5, 0.2664], ["H", 0.5, 0.8333, 0.2664], ["H", 0.5, 0.3333, 0.2664], ["H", 0.6667, 0.6667, 0.2664], ["H", 0.8333, 0.0, 0.2664], ["H", 0.6667, 0.1667, 0.2664], ["H", 0.8333, 0.5, 0.2664], ["H", 0.0, 0.8333, 0.2664], ["H", 0.0, 0.3333, 0.2664], ["O", 0.1142, 0.4325, 0.8596], ["O", 0.6509, 0.5043, 0.7034], ["O", 0.6777, 0.9803, 0.7035], ["Hf", 0.8106, 0.3108, 0.7784], ["Al", 0.4675, 0.0387, 0.8859], ["Hf", 0.0757, 0.1463, 0.9304], ["N", 0.5571, 0.589, 0.7794], ["O", 0.4793, 0.9607, 0.8502], ["Al", 0.47, 0.8294, 0.8263], ["O", 0.0028, 0.5297, 0.6568], ["O", 0.2268, 0.0598, 0.8013], ["O", 0.14, 0.806, 0.7523], ["Al", 0.496, 0.8273, 0.6843], ["Al", 0.3896, 0.5467, 0.8034], ["N", 0.9608, 0.1734, 0.7144], ["O", 0.6401, 0.8463, 0.961], ["O", 0.3704, 0.8482, 0.7083], ["Hf", 0.9918, 0.8469, 0.7353], ["O", 0.2075, 0.4645, 0.7131], ["O", 0.3648, 0.1675, 0.9649], ["O", 0.9251, 0.2404, 0.8016], ["O", 0.0471, 0.6029, 0.903], ["O", 0.5058, 0.5011, 0.6567], ["N", 0.1289, 0.1535, 0.8696], ["Al", 0.3282, 0.4929, 0.6779], ["O", 0.8159, 0.1445, 0.6577], ["O", 0.6106, 0.0116, 0.9025], ["Al", 0.6821, 0.6756, 0.6843], ["Al", 0.7907, 0.0549, 0.7371], ["Al", 0.5035, 0.3381, 0.6811], ["O", 0.6509, 0.3217, 0.6576], ["O", 0.9821, 0.0091, 0.6575], ["O", 0.364, 0.362, 0.7019], ["Hf", 0.483, 0.8427, 0.9342], ["N", 0.3336, 0.6651, 0.9608], ["O", 0.84, 0.1766, 0.9628], ["Al", 0.988, 0.6706, 0.6723], ["Hf", 0.1791, 0.6822, 0.7767], ["Al", 0.7105, 0.7889, 0.7868], ["N", 0.2777, 0.364, 0.8186], ["O", 0.6834, 0.3354, 0.9607], ["O", 0.829, 0.6704, 0.6569], ["Al", 0.0364, 0.9792, 0.7925], ["Hf", 0.9381, 0.6835, 0.9223], ["Al", 0.3067, 0.0052, 0.9425], ["N", 0.7364, 0.5365, 0.9006], ["O", 0.3713, 0.6464, 0.8333], ["O", 0.9534, 0.0297, 0.82], ["O", 0.3937, 0.3759, 0.9009], ["O", 0.0593, 0.0491, 0.7556], ["N", 0.8907, 0.7889, 0.7822], ["O", 0.3623, 0.8621, 0.7986], ["O", 0.3448, 0.9132, 0.9125], ["Hf", 0.3328, 0.9872, 0.6884], ["Hf", 0.9403, 0.9631, 0.8691], ["O", 0.6514, 0.1389, 0.806], ["O", 0.8624, 0.3018, 0.9069], ["Al", 0.9039, 0.6795, 0.8139], ["O", 0.6719, 0.8249, 0.6584], ["O", 0.979, 0.857, 0.9004], ["O", 0.5454, 0.555, 0.853], ["O", 0.2961, 0.3113, 0.7566], ["Hf", 0.4314, 0.0712, 0.8166], ["Hf", 0.0739, 0.2595, 0.8358], ["O", 0.187, 0.3545, 0.6569], ["Al", 0.3075, 0.1853, 0.8854], ["Hf", 0.1623, 0.1912, 0.7204], ["Hf", 0.4038, 0.521, 0.7395], ["Al", 0.0114, 0.3753, 0.7195], ["O", 0.1625, 0.0083, 0.708], ["O", 0.3137, 0.5909, 0.7709], ["O", 0.8309, 0.1078, 0.8549], ["O", 0.945, 0.6596, 0.7107], ["Hf", 0.3237, 0.4972, 0.9403], ["Hf", 0.3586, 0.5085, 0.8696], ["O", 0.4156, 0.6488, 0.904], ["O", 0.9805, 0.482, 0.9623], ["O", 0.5045, 0.1861, 0.7044], ["O", 0.1484, 0.3801, 0.9132], ["Al", 0.7921, 0.4913, 0.7217], ["O", 0.3563, 0.1774, 0.6579], ["O", 0.469, 0.9849, 0.9636], ["O", 0.1753, 0.3143, 0.9645], ["O", 0.733, 0.1814, 0.7441], ["O", 0.1626, 0.8519, 0.9619], ["O", 0.3592, 0.6637, 0.6582], ["O", 0.0061, 0.4551, 0.7556], ["O", 0.0423, 0.6411, 0.8087], ["Al", 0.8393, 0.3238, 0.9466], ["O", 0.2217, 0.0883, 0.9189], ["O", 0.8364, 0.6598, 0.9621], ["O", 0.5054, 0.204, 0.9059], ["O", 0.8494, 0.377, 0.7043], ["O", 0.4941, 0.4834, 0.9607], ["Al", 0.7765, 0.0588, 0.8145], ["O", 0.0053, 0.0124, 0.9638], ["Hf", 0.6808, 0.1769, 0.6892], ["Al", 0.7162, 0.5783, 0.8607], ["Al", 0.8423, 0.9988, 0.6807], ["O", 0.6465, 0.8614, 0.818], ["O", 0.8245, 0.8366, 0.7061], ["Al", 0.7885, 0.1208, 0.893], ["O", 0.7398, 0.451, 0.7608], ["O", 0.7578, 0.9557, 0.7693], ["O", 0.4901, 0.2789, 0.796], ["O", 0.8869, 0.0436, 0.9073], ["O", 0.1537, 0.8292, 0.6586], ["O", 0.3822, 0.1196, 0.8574], ["O", 0.8641, 0.7519, 0.8469], ["Al", 0.6259, 0.4626, 0.7896], ["Al", 0.0425, 0.4449, 0.8951], ["N", 0.503, 0.9913, 0.6606], ["Hf", 0.5738, 0.3889, 0.9266], ["Al", 0.3115, 0.2494, 0.7933], ["O", 0.5056, 0.6608, 0.703], ["O", 0.7424, 0.508, 0.8217]]}, "definitions": "The barrier for holes is the channel's valence edge less the insulator's, and that for electrons is the insulator's conduction edge less the channel's. By our own rule, the glass's valence edge passes over one filled level for every 20 anions, which in oxides usually puts it 0.2 to 0.7 eV under the highest, and with nitrogen can put it further. Its conduction edge passes over up to as many empty levels that are spread over fewer than ten atoms.", "run_times": ["r²SCAN and HSE06 on the channel's crystal (8 atoms): 8 s on 16 vCPUs (Intel Xeon).", "melt, quench and vibrations of the glass with PET-MAD, 6 runs (118 atoms): 2,426 to 2,753 s each on 4 vCPUs (AMD EPYC).", "r²SCAN relaxation of the glass in the DFT code, 6 runs (118 atoms): 127 to 663 s each on 16 vCPUs (AMD EPYC, Intel Xeon).", "levels of the glass in the DFT code, once with HSE06 and twice with dielectric-dependent PBE0, 6 runs (118 atoms): 351 to 636 s each on 16 vCPUs (AMD EPYC, Intel Xeon).", "melt and quench of the insulator on the channel with PET-MAD, 10 runs (284 atoms): 878 to 2,027 s each on 16 vCPUs (AMD EPYC, Intel Xeon).", "r²SCAN relaxation of the stack in the DFT code, 10 runs (380 atoms): 196 to 618 s each on 16 vCPUs (AMD EPYC, Intel Xeon)."]}